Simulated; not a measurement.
{"material": "amorphous In₀.₈Nb₀.₂O₁.₇ on Si", "family": "amorphous insulators on silicon, germanium and other cubic channels", "design": {"channel": "Si", "host": "In", "guest": "Nb", "share": 0.2, "nitrogen": 0}, "what": "one periodic stack of amorphous In₀.₈Nb₀.₂O₁.₇ and Si(001), with two interfaces", "formula": "In37Nb9O94Si88", "method": "A stack is periodic, with two abrupt interfaces on Si(001), and has no native oxide, interlayer, hydrogen or fixed charge. The insulator has just enough extra anions to take the electrons of the faces' cut bonds. The insulator was melted and quenched between the faces by the learned potential PET-MAD, with every mass set to 25 u, under restraints that keep the channel whole, its back bonds free of anions, the anions apart and the film unpolarised. Then r²SCAN relaxed it for up to about eight steps at one k-point, with the channel's inner planes held, and lined up the two sides by the potentials at their atoms. The insulator's edges are medians over 6 cells of the glass alone, which PET-MAD quenched and r²SCAN relaxed. They are from PBE0 with 1/ε∞ of exact exchange, in one snapshot of PET-MAD's zero-point and 300 K vibrations. The channel's edges are HSE06's at r²SCAN's lattice, with the valence edge raised as spin–orbit coupling raises r²SCAN's. The code is our DFT code, but for the channel's lattice and spin–orbit shift and the glass's ε∞, which are VASP's.", "check_against_measurements": {"summary": "This method failed its check, against internal photoemission from one group on 12 channels and photoemission from seven groups on silicon. Between channels, a change in the insulator's conduction edge over the channel's valence edge was 0.68 eV off (root mean square), where 0.5 was allowed and predicting no change gives 0.70. A change of insulator was 0.69 eV off for electrons, against 0.64, and 0.87 for holes, against 0.92. Without silica, both were about twice as far off as predicting no change. Against internal photoemission, the conduction edges of insulators other than silica lay 0.5 eV too low on silicon, on average, and 0.5 eV too high on germanium. Barriers for holes were 0.7 eV too high on average, and Al₂O₃'s and HfO₂'s on silicon 0.9 to 2.3 eV too high. Nine of the alloy channels weren't compared, SiGe among them. The channel's gap, which the barrier for electrons subtracts, is unchecked, as are the density, the permittivity and the bonds.", "properties": {}}, "caveats": ["The potential feels no long-range field, and it sets where the ions near the interface end up, and so the interface's dipole. Melting eight pairs again in r²SCAN moved their mean barriers by up to 0.7 eV, and the standard errors leave that out.", "A stack has a gap if r²SCAN gives it over 0.3 eV at its one k-point. The others are averaged in, and the mean is unsound if they are the majority.", "By our own rule, a cell is partly crystallised if its cations' strongest Bragg peak is over half a perfect crystal's. Glassy ones have 0.15 to 0.4 of it, and some lie between.", "The hybrid's gaps of these glasses can miss those of real films by about 2 eV either way. Silica's is 9.9 eV against a measured 8.9 (Afanas'ev and Stesmans, 2000)."], "this_stack": {"electron_barrier_ev": null, "hole_barrier_ev": null, "r2scan_gap_at_one_k_point_ev": 0.231}, "mean_of_all_stacks": {"electron_barrier_ev": null, "hole_barrier_ev": null, "percent_with_a_gap": 20.0}, "partly_crystallised": false, "strongest_bragg_peak_of_the_cations": 0.259, "mean_atom_of_the_channel_faces": {"bonds_to_insulator_anions": 2.062, "bonds_to_insulator_cations": 0.0, "bonds_along_the_face": 0.0, "share_with_under_four_bonds": 0.0}, "largest_force_left_ev_angstrom": 0.06, "quench_ps": 14.1, "structure_from_learned_potential": {"lattice_angstrom": [[10.88, 0.0, 0.0], [0.0, 10.88, 0.0], [0.0, 0.0, 32.535]], "sites_fractional": [["Si", 0.011, 0.0193, 0.4176], ["Si", 0.2257, 0.2172, 0.4209], ["Si", 0.084, 0.5116, 0.4437], ["Si", 0.2259, 0.7497, 0.4213], ["Si", 0.522, 0.0118, 0.4236], ["Si", 0.7113, 0.2384, 0.4188], ["Si", 0.5092, 0.5185, 0.4221], ["Si", 0.7243, 0.7162, 0.4226], ["Si", 0.1243, 0.3808, 0.3836], ["Si", 0.3738, 0.1151, 0.3795], ["Si", 0.1184, 0.8779, 0.3759], ["Si", 0.3679, 0.6306, 0.3807], ["Si", 0.6107, 0.379, 0.3767], ["Si", 0.8683, 0.1339, 0.3788], ["Si", 0.6261, 0.8687, 0.38], ["Si", 0.8589, 0.6295, 0.3739], ["Si", 0.9982, 0.2575, 0.3374], ["Si", 0.2494, 0.9982, 0.3348], ["Si", 0.9958, 0.7482, 0.3349], ["Si", 0.2494, 0.4998, 0.3375], ["Si", 0.4925, 0.2459, 0.3355], ["Si", 0.7497, 0.9982, 0.3365], ["Si", 0.4972, 0.75, 0.3366], ["Si", 0.7455, 0.4952, 0.3344], ["Si", 0.125, 0.125, 0.2926], ["Si", 0.375, 0.375, 0.2926], ["Si", 0.125, 0.625, 0.2926], ["Si", 0.375, 0.875, 0.2926], ["Si", 0.625, 0.125, 0.2926], ["Si", 0.875, 0.375, 0.2926], ["Si", 0.625, 0.625, 0.2926], ["Si", 0.875, 0.875, 0.2926], ["Si", 0.0, 0.0, 0.2508], ["Si", 0.25, 0.25, 0.2508], ["Si", 0.0, 0.5, 0.2508], ["Si", 0.25, 0.75, 0.2508], ["Si", 0.5, 0.0, 0.2508], ["Si", 0.75, 0.25, 0.2508], ["Si", 0.5, 0.5, 0.2508], ["Si", 0.75, 0.75, 0.2508], ["Si", 0.125, 0.375, 0.209], ["Si", 0.375, 0.125, 0.209], ["Si", 0.125, 0.875, 0.209], ["Si", 0.375, 0.625, 0.209], ["Si", 0.625, 0.375, 0.209], ["Si", 0.875, 0.125, 0.209], ["Si", 0.625, 0.875, 0.209], ["Si", 0.875, 0.625, 0.209], ["Si", 0.0, 0.25, 0.1672], ["Si", 0.25, 0.0, 0.1672], ["Si", 0.0, 0.75, 0.1672], ["Si", 0.25, 0.5, 0.1672], ["Si", 0.5, 0.25, 0.1672], ["Si", 0.75, 0.0, 0.1672], ["Si", 0.5, 0.75, 0.1672], ["Si", 0.75, 0.5, 0.1672], ["Si", 0.125, 0.125, 0.1254], ["Si", 0.375, 0.375, 0.1254], ["Si", 0.125, 0.625, 0.1254], ["Si", 0.375, 0.875, 0.1254], ["Si", 0.625, 0.125, 0.1254], ["Si", 0.875, 0.375, 0.1254], ["Si", 0.625, 0.625, 0.1254], ["Si", 0.875, 0.875, 0.1254], ["Si", 0.9981, 0.0023, 0.0853], ["Si", 0.2522, 0.2496, 0.0842], ["Si", 0.0072, 0.493, 0.0818], ["Si", 0.2577, 0.742, 0.0827], ["Si", 0.5063, 0.9942, 0.0826], ["Si", 0.7564, 0.2451, 0.0829], ["Si", 0.4976, 0.502, 0.0834], ["Si", 0.7536, 0.7475, 0.083], ["Si", 0.1342, 0.3672, 0.0378], ["Si", 0.3838, 0.1284, 0.0447], ["Si", 0.1269, 0.8744, 0.0483], ["Si", 0.3805, 0.622, 0.0355], ["Si", 0.6259, 0.3724, 0.0457], ["Si", 0.8849, 0.1238, 0.0389], ["Si", 0.6313, 0.87, 0.0384], ["Si", 0.8848, 0.6227, 0.042], ["Si", 0.0442, 0.2105, 0.9952], ["Si", 0.249, 0.0024, 0.0094], ["Si", 0.9938, 0.7738, 0.0034], ["Si", 0.2791, 0.4675, 0.994], ["Si", 0.4932, 0.2654, 0.0013], ["Si", 0.7801, 0.977, 0.9985], ["Si", 0.5413, 0.7162, 0.9939], ["Si", 0.7419, 0.5044, 0.0055], ["O", 0.3738, 0.5779, 0.6243], ["In", 0.7408, 0.015, 0.5874], ["In", 0.5131, 0.9917, 0.6709], ["In", 0.9902, 0.9717, 0.835], ["O", 0.3975, 0.7698, 0.5562], ["O", 0.0359, 0.1639, 0.8532], ["O", 0.6825, 0.5507, 0.8658], ["O", 0.6321, 0.0934, 0.636], ["In", 0.9729, 0.676, 0.693], ["In", 0.8446, 0.4332, 0.5038], ["O", 0.946, 0.5356, 0.4635], ["O", 0.9547, 0.0721, 0.5488], ["O", 0.9538, 0.3594, 0.5965], ["O", 0.6202, 0.6129, 0.4362], ["O", 0.0629, 0.7457, 0.9597], ["In", 0.5558, 0.8179, 0.7692], ["O", 0.7893, 0.7823, 0.7705], ["O", 0.9661, 0.5474, 0.7427], ["O", 0.5235, 0.9928, 0.8856], ["O", 0.9147, 0.8576, 0.7016], ["O", 0.2481, 0.9028, 0.7141], ["O", 0.642, 0.6056, 0.9882], ["O", 0.7801, 0.1053, 0.7204], ["O", 0.1718, 0.9574, 0.8177], ["Nb", 0.0757, 0.539, 0.7971], ["O", 0.7095, 0.3975, 0.5461], ["In", 0.5896, 0.3904, 0.8423], ["O", 0.4475, 0.4897, 0.8744], ["O", 0.1038, 0.7057, 0.8707], ["In", 0.1146, 0.1166, 0.9112], ["O", 0.4672, 0.0777, 0.7286], ["O", 0.52, 0.751, 0.9447], ["In", 0.8172, 0.4874, 0.9096], ["O", 0.1675, 0.6804, 0.7872], ["Nb", 0.7944, 0.9265, 0.7401], ["O", 0.7058, 0.0966, 0.5308], ["In", 0.8553, 0.2296, 0.8366], ["O", 0.5579, 0.2026, 0.9632], ["O", 0.3508, 0.5113, 0.5443], ["O", 0.7408, 0.0232, 0.9541], ["O", 0.3716, 0.8388, 0.7829], ["O", 0.958, 0.2797, 0.4977], ["O", 0.2745, 0.2573, 0.871], ["O", 0.8704, 0.1363, 0.6328], ["O", 0.7339, 0.2927, 0.4662], ["O", 0.6838, 0.3908, 0.6378], ["In", 0.1317, 0.4407, 0.7032], ["In", 0.6102, 0.1607, 0.76], ["O", 0.1329, 0.5927, 0.5901], ["O", 0.2164, 0.3333, 0.555], ["O", 0.6397, 0.8864, 0.7131], ["In", 0.248, 0.7957, 0.8333], ["O", 0.1736, 0.4237, 0.7653], ["O", 0.7893, 0.0787, 0.8695], ["O", 0.4311, 0.2608, 0.5292], ["O", 0.6573, 0.9844, 0.7882], ["In", 0.9448, 0.7214, 0.4907], ["O", 0.4237, 0.8259, 0.6509], ["In", 0.5253, 0.6609, 0.8828], ["O", 0.3701, 0.0803, 0.6366], ["O", 0.4785, 0.4015, 0.7849], ["O", 0.8647, 0.8259, 0.8542], ["O", 0.4238, 0.3425, 0.6088], ["In", 0.6905, 0.1707, 0.9193], ["Nb", 0.4928, 0.7523, 0.6024], ["O", 0.2803, 0.2597, 0.4646], ["Nb", 0.5501, 0.4846, 0.7434], ["In", 0.6126, 0.257, 0.5183], ["In", 0.8648, 0.1076, 0.4935], ["In", 0.3702, 0.8899, 0.5077], ["In", 0.7803, 0.6652, 0.821], ["O", 0.7844, 0.7661, 0.4644], ["O", 0.4749, 0.6476, 0.744], ["O", 0.5375, 0.2392, 0.8788], ["In", 0.8354, 0.3998, 0.7493], ["O", 0.9462, 0.9694, 0.4597], ["O", 0.4094, 0.1109, 0.8119], ["O", 0.0497, 0.7975, 0.5351], ["O", 0.1494, 0.097, 0.9853], ["O", 0.884, 0.8698, 0.9909], ["In", 0.3976, 0.8927, 0.9247], ["O", 0.1621, 0.6313, 0.6969], ["O", 0.8583, 0.8723, 0.604], ["O", 0.8792, 0.5947, 0.5456], ["O", 0.492, 0.9666, 0.4692], ["O", 0.3272, 0.91, 0.9813], ["O", 0.9571, 0.2974, 0.7867], ["In", 0.6864, 0.9348, 0.8508], ["In", 0.0359, 0.2464, 0.642], ["In", 0.0008, 0.151, 0.7383], ["O", 0.388, 0.3651, 0.9861], ["O", 0.0747, 0.0823, 0.6822], ["O", 0.1841, 0.3847, 0.6454], ["In", 0.2924, 0.7258, 0.7311], ["O", 0.1185, 0.1164, 0.4318], ["O", 0.1083, 0.66, 0.4355], ["Nb", 0.993, 0.7713, 0.9055], ["O", 0.0271, 0.9453, 0.9022], ["O", 0.6961, 0.2771, 0.8031], ["O", 0.2917, 0.0433, 0.9032], ["O", 0.8648, 0.6626, 0.9175], ["In", 0.1063, 0.9645, 0.5602], ["O", 0.0186, 0.2421, 0.9471], ["O", 0.902, 0.6142, 0.639], ["O", 0.1407, 0.1376, 0.5997], ["O", 0.1479, 0.4514, 0.8433], ["O", 0.4794, 0.4531, 0.69], ["O", 0.1784, 0.1644, 0.7632], ["O", 0.6997, 0.5369, 0.7688], ["Nb", 0.3278, 0.3953, 0.502], ["O", 0.1815, 0.4749, 0.4795], ["In", 0.9503, 0.9676, 0.6485], ["O", 0.6202, 0.1248, 0.4316], ["In", 0.2307, 0.9717, 0.6552], ["O", 0.2272, 0.5013, 0.9486], ["In", 0.8064, 0.4864, 0.597], ["O", 0.9155, 0.0154, 0.7775], ["O", 0.3603, 0.7571, 0.8813], ["O", 0.281, 0.0185, 0.5432], ["In", 0.7328, 0.2236, 0.6675], ["Nb", 0.4104, 0.1303, 0.8669], ["O", 0.7762, 0.3204, 0.8868], ["O", 0.7987, 0.4253, 0.9684], ["O", 0.6015, 0.6036, 0.6086], ["O", 0.6075, 0.765, 0.8328], ["In", 0.2751, 0.4426, 0.8919], ["In", 0.302, 0.0194, 0.7631], ["O", 0.2723, 0.8098, 0.4628], ["In", 0.9761, 0.7161, 0.5886], ["Nb", 0.2508, 0.4833, 0.5949], ["In", 0.1597, 0.2694, 0.8145], ["O", 0.9242, 0.5442, 0.8257], ["O", 0.1039, 0.8737, 0.6206], ["O", 0.603, 0.8708, 0.5918], ["O", 0.4525, 0.4557, 0.4642], ["In", 0.3318, 0.1744, 0.5813], ["O", 0.6701, 0.3318, 0.7222], ["In", 0.0416, 0.2497, 0.5528], ["Nb", 0.517, 0.46, 0.6332], ["O", 0.9687, 0.3187, 0.7014]]}, "structure_after_r2scan": {"lattice_angstrom": [[10.88, 0.0, 0.0], [0.0, 10.88, 0.0], [0.0, 0.0, 32.535]], "sites_fractional": [["Si", 0.0103, 0.0225, 0.416], ["Si", 0.2265, 0.2194, 0.4201], ["Si", 0.0857, 0.515, 0.4407], ["Si", 0.2301, 0.7518, 0.4185], ["Si", 0.5215, 0.0127, 0.4218], ["Si", 0.7134, 0.2381, 0.4173], ["Si", 0.5112, 0.5207, 0.4197], ["Si", 0.7253, 0.7196, 0.421], ["Si", 0.1244, 0.3812, 0.3816], ["Si", 0.3743, 0.1177, 0.3783], ["Si", 0.1193, 0.8814, 0.3752], ["Si", 0.3707, 0.6322, 0.3792], ["Si", 0.6122, 0.379, 0.376], ["Si", 0.869, 0.1355, 0.3775], ["Si", 0.627, 0.8702, 0.3778], ["Si", 0.8611, 0.6325, 0.373], ["Si", 0.9991, 0.2572, 0.3365], ["Si", 0.2501, 0.9998, 0.3342], ["Si", 0.9991, 0.7502, 0.3347], ["Si", 0.2507, 0.5007, 0.3368], ["Si", 0.4941, 0.2466, 0.3349], ["Si", 0.751, 0.9997, 0.3358], ["Si", 0.4988, 0.75, 0.3353], ["Si", 0.747, 0.4951, 0.3344], ["Si", 0.125, 0.125, 0.2926], ["Si", 0.375, 0.375, 0.2926], ["Si", 0.125, 0.625, 0.2926], ["Si", 0.375, 0.875, 0.2926], ["Si", 0.625, 0.125, 0.2926], ["Si", 0.875, 0.375, 0.2926], ["Si", 0.625, 0.625, 0.2926], ["Si", 0.875, 0.875, 0.2926], ["Si", 0.0, 0.0, 0.2508], ["Si", 0.25, 0.25, 0.2508], ["Si", 0.0, 0.5, 0.2508], ["Si", 0.25, 0.75, 0.2508], ["Si", 0.5, 0.0, 0.2508], ["Si", 0.75, 0.25, 0.2508], ["Si", 0.5, 0.5, 0.2508], ["Si", 0.75, 0.75, 0.2508], ["Si", 0.125, 0.375, 0.209], ["Si", 0.375, 0.125, 0.209], ["Si", 0.125, 0.875, 0.209], ["Si", 0.375, 0.625, 0.209], ["Si", 0.625, 0.375, 0.209], ["Si", 0.875, 0.125, 0.209], ["Si", 0.625, 0.875, 0.209], ["Si", 0.875, 0.625, 0.209], ["Si", 0.0, 0.25, 0.1672], ["Si", 0.25, 0.0, 0.1672], ["Si", 0.0, 0.75, 0.1672], ["Si", 0.25, 0.5, 0.1672], ["Si", 0.5, 0.25, 0.1672], ["Si", 0.75, 0.0, 0.1672], ["Si", 0.5, 0.75, 0.1672], ["Si", 0.75, 0.5, 0.1672], ["Si", 0.125, 0.125, 0.1254], ["Si", 0.375, 0.375, 0.1254], ["Si", 0.125, 0.625, 0.1254], ["Si", 0.375, 0.875, 0.1254], ["Si", 0.625, 0.125, 0.1254], ["Si", 0.875, 0.375, 0.1254], ["Si", 0.625, 0.625, 0.1254], ["Si", 0.875, 0.875, 0.1254], ["Si", 0.9979, 0.0011, 0.0847], ["Si", 0.2513, 0.2501, 0.0841], ["Si", 0.006, 0.4945, 0.0816], ["Si", 0.2561, 0.7433, 0.0822], ["Si", 0.5056, 0.9947, 0.0824], ["Si", 0.7555, 0.2454, 0.0827], ["Si", 0.4966, 0.5026, 0.0835], ["Si", 0.7534, 0.7487, 0.0828], ["Si", 0.1322, 0.3683, 0.0375], ["Si", 0.3816, 0.1282, 0.0442], ["Si", 0.1237, 0.8722, 0.0463], ["Si", 0.38, 0.6229, 0.035], ["Si", 0.6229, 0.372, 0.0457], ["Si", 0.8821, 0.1225, 0.0382], ["Si", 0.6314, 0.8708, 0.0377], ["Si", 0.884, 0.6249, 0.0413], ["Si", 0.0395, 0.2127, 0.9955], ["Si", 0.2446, 0.0048, 0.0089], ["Si", 0.9905, 0.7731, 0.0004], ["Si", 0.2788, 0.4682, 0.9945], ["Si", 0.4895, 0.2662, 0.0012], ["Si", 0.7791, 0.9757, 0.9971], ["Si", 0.541, 0.7171, 0.9942], ["Si", 0.7379, 0.507, 0.0068], ["O", 0.3812, 0.582, 0.6204], ["In", 0.7339, 0.0166, 0.5864], ["In", 0.5065, 0.9941, 0.6731], ["In", 0.9996, 0.9818, 0.8333], ["O", 0.3906, 0.774, 0.5554], ["O", 0.0381, 0.17, 0.8533], ["O", 0.6765, 0.5547, 0.8675], ["O", 0.6333, 0.0875, 0.6367], ["In", 0.9775, 0.6848, 0.6919], ["In", 0.8548, 0.4378, 0.5031], ["O", 0.9485, 0.5422, 0.4606], ["O", 0.9656, 0.0797, 0.5464], ["O", 0.9548, 0.37, 0.5934], ["O", 0.6221, 0.6155, 0.4333], ["O", 0.0561, 0.7391, 0.956], ["In", 0.5643, 0.8171, 0.771], ["O", 0.7779, 0.7854, 0.7707], ["O", 0.9782, 0.5609, 0.7429], ["O", 0.5239, 0.0058, 0.8852], ["O", 0.9074, 0.8657, 0.7003], ["O", 0.2891, 0.9229, 0.7078], ["O", 0.6412, 0.6061, 0.9854], ["O", 0.7807, 0.1115, 0.7211], ["O", 0.1802, 0.97, 0.8138], ["Nb", 0.083, 0.5619, 0.8009], ["O", 0.7139, 0.4075, 0.5431], ["In", 0.58, 0.4024, 0.8412], ["O", 0.4346, 0.5074, 0.8689], ["O", 0.1008, 0.7069, 0.862], ["In", 0.1142, 0.1218, 0.9122], ["O", 0.4712, 0.1049, 0.7263], ["O", 0.5178, 0.7585, 0.9454], ["In", 0.8085, 0.4952, 0.913], ["O", 0.1781, 0.6972, 0.7839], ["Nb", 0.7923, 0.9324, 0.7407], ["O", 0.7111, 0.1055, 0.53], ["In", 0.8547, 0.2403, 0.8388], ["O", 0.5532, 0.2019, 0.9629], ["O", 0.3539, 0.5156, 0.5418], ["O", 0.735, 0.0233, 0.9531], ["O", 0.3806, 0.854, 0.7805], ["O", 0.9665, 0.2856, 0.4957], ["O", 0.2782, 0.2695, 0.8677], ["O", 0.8693, 0.1492, 0.632], ["O", 0.7396, 0.2918, 0.4644], ["O", 0.6814, 0.3861, 0.634], ["In", 0.1381, 0.4555, 0.7056], ["In", 0.6112, 0.1707, 0.7627], ["O", 0.1378, 0.6005, 0.5868], ["O", 0.2192, 0.34, 0.5532], ["O", 0.6367, 0.8974, 0.7139], ["In", 0.2582, 0.8098, 0.831], ["O", 0.1725, 0.4391, 0.7691], ["O", 0.7891, 0.0896, 0.8709], ["O", 0.4354, 0.2664, 0.5267], ["O", 0.6605, 0.993, 0.789], ["In", 0.9373, 0.7256, 0.4926], ["O", 0.4608, 0.8212, 0.6463], ["In", 0.5217, 0.6691, 0.8851], ["O", 0.3762, 0.0759, 0.6316], ["O", 0.4765, 0.4058, 0.7823], ["O", 0.8709, 0.8397, 0.8525], ["O", 0.422, 0.3456, 0.6078], ["In", 0.6938, 0.1805, 0.9215], ["Nb", 0.5061, 0.7528, 0.5968], ["O", 0.2813, 0.2616, 0.4633], ["Nb", 0.5562, 0.4906, 0.743], ["In", 0.6176, 0.2649, 0.5177], ["In", 0.8701, 0.1148, 0.4931], ["In", 0.3683, 0.8912, 0.5068], ["In", 0.7804, 0.6752, 0.825], ["O", 0.7833, 0.7721, 0.4625], ["O", 0.4819, 0.6542, 0.7432], ["O", 0.5366, 0.2553, 0.8806], ["In", 0.8454, 0.4173, 0.7507], ["O", 0.9427, 0.9752, 0.4577], ["O", 0.4227, 0.1259, 0.8111], ["O", 0.0499, 0.8053, 0.5338], ["O", 0.1463, 0.1008, 0.9845], ["O", 0.8832, 0.8698, 0.9864], ["In", 0.4016, 0.9074, 0.9249], ["O", 0.1709, 0.6449, 0.6941], ["O", 0.8606, 0.8816, 0.6014], ["O", 0.8822, 0.6033, 0.5431], ["O", 0.4898, 0.9645, 0.4666], ["O", 0.3177, 0.913, 0.9791], ["O", 0.9529, 0.2954, 0.7866], ["In", 0.6878, 0.9464, 0.852], ["In", 0.0315, 0.2628, 0.6421], ["In", 0.0001, 0.1595, 0.7387], ["O", 0.3863, 0.3657, 0.9842], ["O", 0.0689, 0.0919, 0.6819], ["O", 0.1847, 0.3988, 0.6441], ["In", 0.3008, 0.7405, 0.7285], ["O", 0.1193, 0.1183, 0.4296], ["O", 0.1135, 0.6576, 0.4276], ["Nb", 0.9979, 0.7734, 0.9011], ["O", 0.041, 0.9446, 0.8993], ["O", 0.6933, 0.2863, 0.8056], ["O", 0.2935, 0.0574, 0.9023], ["O", 0.8621, 0.6707, 0.9078], ["In", 0.1114, 0.9691, 0.5605], ["O", 0.0108, 0.2437, 0.9472], ["O", 0.9024, 0.6208, 0.6369], ["O", 0.145, 0.1479, 0.6011], ["O", 0.1408, 0.4609, 0.8457], ["O", 0.4868, 0.4617, 0.6885], ["O", 0.1818, 0.1774, 0.7613], ["O", 0.7004, 0.5435, 0.7711], ["Nb", 0.3306, 0.4015, 0.5004], ["O", 0.1855, 0.4803, 0.4758], ["In", 0.9429, 0.9769, 0.6482], ["O", 0.6214, 0.1241, 0.4288], ["In", 0.2209, 0.0003, 0.6541], ["O", 0.2254, 0.5061, 0.9495], ["In", 0.8034, 0.496, 0.596], ["O", 0.9227, 0.0133, 0.7755], ["O", 0.3609, 0.7732, 0.8811], ["O", 0.2807, 0.0286, 0.5395], ["In", 0.7274, 0.2249, 0.6684], ["Nb", 0.4136, 0.1447, 0.8666], ["O", 0.7814, 0.3273, 0.8895], ["O", 0.7985, 0.4266, 0.9702], ["O", 0.6098, 0.5987, 0.6043], ["O", 0.6093, 0.7743, 0.8362], ["In", 0.2719, 0.4499, 0.8927], ["In", 0.3127, 0.0373, 0.762], ["O", 0.274, 0.8077, 0.4609], ["In", 0.9817, 0.7242, 0.5889], ["Nb", 0.2525, 0.489, 0.5944], ["In", 0.1555, 0.2815, 0.8136], ["O", 0.9214, 0.5522, 0.8213], ["O", 0.1027, 0.8846, 0.6204], ["O", 0.6142, 0.865, 0.578], ["O", 0.4547, 0.459, 0.4617], ["In", 0.3352, 0.1804, 0.5792], ["O", 0.6803, 0.3462, 0.722], ["In", 0.046, 0.2558, 0.5523], ["Nb", 0.5192, 0.4619, 0.6319], ["O", 0.9778, 0.3314, 0.7018]]}, "definitions": "The barrier for holes is the channel's valence edge less the insulator's, and that for electrons is the insulator's conduction edge less the channel's. By our own rule, the glass's valence edge passes over one filled level for every 20 anions, which in oxides usually puts it 0.2 to 0.7 eV under the highest, and with nitrogen can put it further. Its conduction edge passes over up to as many empty levels that are spread over fewer than ten atoms.", "notes_on_the_results": {"why_null": "Most of this design's stacks have no gap, so charge can cross their interfaces and pin the line-up. The mean barriers are left null, as are those of each stack with no gap."}, "run_times": ["r²SCAN and HSE06 on the channel's crystal in our DFT code (8 atoms): 26 s on 16 vCPUs (Intel Xeon).", "melt, quench and vibrations of the glass with PET-MAD, 6 runs (108 atoms): 2,076 to 2,560 s each on 4 vCPUs (AMD EPYC).", "r²SCAN relaxation of the glass in our DFT code, 6 runs (108 atoms): 312 to 765 s each on 16 vCPUs (AMD EPYC, Intel Xeon).", "levels of the glass in our DFT code, once with HSE06 and twice with dielectric-dependent PBE0, 6 runs (108 atoms): 258 to 495 s each on 16 vCPUs (AMD EPYC).", "melt and quench of the insulator on the channel with PET-MAD, 10 runs (228 atoms): 718 to 1,462 s each on 16 vCPUs (AMD EPYC, Intel Xeon).", "r²SCAN relaxation of the stack in our DFT code, 10 runs (228 atoms): 144 to 581 s each on 16 vCPUs (AMD EPYC, Intel Xeon)."]}